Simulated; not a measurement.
{"material": "amorphous Al₀.₆Sc₀.₄O₁.₂₉N₀.₁₄ on monolayer WS₂", "family": "amorphous insulators on monolayer channels", "design": {"channel": "WS2", "host": "Al", "guest": "Sc", "share": 0.4, "nitrogen": 0.1}, "what": "one periodic stack of amorphous Al₀.₆Sc₀.₄O₁.₂₉N₀.₁₄ and monolayer WS₂, with two interfaces", "formula": "Al33Sc22W12H8N9O73S24", "method": "A stack is periodic, with one perfect trigonal prismatic sheet of 12 formula units between the two faces of a film of the insulator. The film was melted and quenched alone by the learned potential PET-MAD, with every mass set to 25 u, and four hydrogens on each face, which extra anions balance (two H₂O in an oxide). Restraints kept it within 21 Å, the anions apart, and each hydrogen on an anion near its face. That potential, with D3's dispersion, laid the sheet on the film and set the stack's height. Then r²SCAN+rVV10 relaxed its atoms for up to about eight steps at Γ, and r²SCAN at one other k-point lined up the sheet and the film's middle by the potentials at their atoms. The insulator's edges are medians over 6 cells of the glass alone, which PET-MAD quenched and r²SCAN relaxed. They are from PBE0 with 1/ε∞ of exact exchange, in one snapshot of PET-MAD's zero-point and 300 K vibrations. The sheet is cut from the 2H crystal, as r²SCAN+rVV10 relaxes that. Its edges are the free sheet's in HSE06, each moved as spin–orbit coupling moves r²SCAN's. The code is our DFT code, but for the crystal, the spin–orbit shifts and the glass's ε∞, which are VASP's.", "check_against_measurements": {"summary": "This method failed its check, against 20 barriers for holes by photoemission on MoS₂ and WS₂ of one or more layers. A change of insulator was 1.31 eV off (root mean square), where 0.5 was allowed and predicting no change gives 1.28. The values were 1.0 eV off, and the worst, one each of TiO₂ and ZnO, 2.5 eV. Three changes of channel on silica were 0.95 eV off, against 0.57. Six conduction edges by internal photoemission were from 0.4 eV too low to 1.4 eV too high. These figures are from before hydrogen was tethered to the anions in the melt. The channel's gap, which the barrier for electrons subtracts, is unchecked, as are the density, the permittivity and the bonds.", "properties": {}}, "caveats": ["The barriers rest on the dipoles of the film's faces, which the potential and the assumed amount of hydrogen set, and the standard errors leave that out. The potential feels no long-range field, and nothing keeps a film unpolarised. So a stack's barriers are for the film's middle, between faces whose own can differ by 2 eV. An insulator that is grown on a sheet may meet it quite differently, and its screening of the sheet's gap isn't included.", "A stack has a gap if r²SCAN gives it over 0.3 eV at its one k-point. The others are averaged in, and the mean is unsound if they are the majority.", "By our own rule, a cell is partly crystallised if its cations' strongest Bragg peak is over half a perfect crystal's. Glassy ones have 0.15 to 0.4 of it, and some lie between.", "The hybrid's gaps of these glasses can miss those of real films by about 2 eV either way. Silica's is 9.9 eV against a measured 8.9 (Afanas'ev and Stesmans, 2000).", "The quick quench leaves defects in some films, such as molecules of water, or silicon with under four anions."], "against_photoemission": "This very pair wasn't compared. In the check's Al₂O₃ on monolayer WS₂, the barrier for holes is 0.32 eV above one group's measured value. Nitrogen moves the valence edge, and this design may miss by another amount.", "this_stack": {"electron_barrier_ev": 1.848, "hole_barrier_ev": 1.99, "r2scan_gap_at_one_k_point_ev": 2.184}, "mean_of_all_stacks": {"electron_barrier_ev": 2.027, "hole_barrier_ev": 1.811, "percent_with_a_gap": 100.0}, "partly_crystallised": false, "strongest_bragg_peak_of_the_cations": 0.171, "closest_pair_across_without_hydrogen": {"atoms": "S–O", "angstrom": 2.93}, "hydrogens_on_no_anion": 0, "oxygens_with_two_or_more_hydrogens": 0, "quench_ps": 14.4, "structure_from_learned_potential": {"lattice_angstrom": [[10.97, 0.0, 0.0], [-5.485, 9.5, 0.0], [0.0, 0.0, 24.936]], "sites_fractional": [["W", 0.1669, 0.659, 0.0522], ["S", 0.8343, 0.3271, 0.9896], ["S", 0.8336, 0.326, 0.1152], ["W", 0.334, 0.9932, 0.0528], ["S", 0.0004, 0.659, 0.9895], ["S", 0.0013, 0.6601, 0.1155], ["W", 0.1654, 0.1582, 0.0539], ["S", 0.8336, 0.8258, 0.9893], ["S", 0.8346, 0.827, 0.1139], ["W", 0.333, 0.4927, 0.0525], ["S", 0.0013, 0.16, 0.99], ["S", 0.9981, 0.1593, 0.1155], ["W", 0.5011, 0.8268, 0.0517], ["S", 0.1674, 0.4928, 0.9894], ["S", 0.1674, 0.4937, 0.1152], ["W", 0.5009, 0.326, 0.0536], ["S", 0.1673, 0.9939, 0.9909], ["S", 0.167, 0.9917, 0.1159], ["W", 0.6676, 0.6588, 0.0525], ["S", 0.3311, 0.3232, 0.9923], ["S", 0.334, 0.3275, 0.116], ["W", 0.8334, 0.9934, 0.0519], ["S", 0.5021, 0.6588, 0.9896], ["S", 0.5006, 0.6605, 0.1143], ["W", 0.6671, 0.16, 0.0521], ["S", 0.3335, 0.8268, 0.9898], ["S", 0.3349, 0.8261, 0.1148], ["W", 0.8347, 0.4932, 0.0529], ["S", 0.4995, 0.1602, 0.9899], ["S", 0.501, 0.1589, 0.1156], ["W", 0.0011, 0.8256, 0.0524], ["S", 0.6679, 0.4922, 0.9905], ["S", 0.6679, 0.4943, 0.1158], ["W", 0.0008, 0.3269, 0.0524], ["S", 0.6673, 0.9935, 0.989], ["S", 0.6667, 0.9926, 0.1144], ["Al", 0.856, 0.0691, 0.6005], ["O", 0.1255, 0.1676, 0.7156], ["Al", 0.8439, 0.4324, 0.7236], ["Sc", 0.2628, 0.3526, 0.5573], ["O", 0.4825, 0.0252, 0.4807], ["O", 0.9706, 0.7012, 0.848], ["Al", 0.3456, 0.3324, 0.8317], ["O", 0.6931, 0.2946, 0.4569], ["Al", 0.6183, 0.421, 0.8386], ["O", 0.3563, 0.7161, 0.4435], ["O", 0.8378, 0.0559, 0.7482], ["Sc", 0.4878, 0.1752, 0.4349], ["O", 0.9616, 0.7164, 0.5825], ["Al", 0.8713, 0.2574, 0.3764], ["N", 0.2032, 0.8571, 0.4278], ["N", 0.4601, 0.2685, 0.798], ["O", 0.2072, 0.9283, 0.3028], ["Sc", 0.149, 0.7122, 0.7277], ["O", 0.9706, 0.564, 0.7656], ["Sc", 0.9957, 0.2502, 0.7178], ["Al", 0.6583, 0.6257, 0.354], ["O", 0.3083, 0.4538, 0.3863], ["O", 0.345, 0.1371, 0.6808], ["Al", 0.8805, 0.6456, 0.6442], ["O", 0.9166, 0.2279, 0.64], ["O", 0.5849, 0.9987, 0.2748], ["Al", 0.4805, 0.8354, 0.8171], ["N", 0.2028, 0.9001, 0.7705], ["Sc", 0.7582, 0.2788, 0.6049], ["Al", 0.2601, 0.2358, 0.6689], ["O", 0.515, 0.6407, 0.3245], ["N", 0.9705, 0.7656, 0.6987], ["Sc", 0.1189, 0.6306, 0.4163], ["Al", 0.5368, 0.589, 0.6208], ["O", 0.2183, 0.1887, 0.3282], ["O", 0.2234, 0.5043, 0.5718], ["Al", 0.5306, 0.8247, 0.6216], ["O", 0.6808, 0.483, 0.3833], ["O", 0.1644, 0.4342, 0.2883], ["Sc", 0.7972, 0.459, 0.3191], ["N", 0.4354, 0.0775, 0.3609], ["O", 0.4464, 0.3204, 0.471], ["Al", 0.3389, 0.8588, 0.4714], ["O", 0.3227, 0.6956, 0.7732], ["Al", 0.3939, 0.6695, 0.3701], ["O", 0.9762, 0.835, 0.4957], ["N", 0.7021, 0.5579, 0.5055], ["O", 0.6536, 0.8533, 0.8302], ["Sc", 0.6171, 0.7024, 0.4941], ["Sc", 0.9916, 0.0291, 0.3447], ["O", 0.9237, 0.5561, 0.4664], ["O", 0.6721, 0.6026, 0.8214], ["Sc", 0.05, 0.9573, 0.5713], ["Al", 0.9525, 0.4083, 0.4914], ["Al", 0.1033, 0.5428, 0.3085], ["O", 0.7164, 0.0876, 0.3964], ["O", 0.8244, 0.2739, 0.7411], ["Al", 0.1865, 0.3334, 0.3359], ["O", 0.7351, 0.7765, 0.736], ["O", 0.4323, 0.9095, 0.6179], ["O", 0.7166, 0.6556, 0.638], ["O", 0.4666, 0.4369, 0.5807], ["O", 0.6109, 0.194, 0.6694], ["O", 0.1269, 0.5028, 0.4715], ["O", 0.7292, 0.1029, 0.5646], ["O", 0.4339, 0.9335, 0.863], ["O", 0.2236, 0.9993, 0.8707], ["Al", 0.0114, 0.1506, 0.475], ["O", 0.9669, 0.4551, 0.369], ["O", 0.41, 0.6778, 0.8652], ["O", 0.5217, 0.8619, 0.3625], ["Sc", 0.8365, 0.6711, 0.7701], ["Sc", 0.0895, 0.9639, 0.7259], ["Al", 0.2851, 0.8817, 0.3564], ["O", 0.9777, 0.9478, 0.2652], ["O", 0.9589, 0.0765, 0.5396], ["Sc", 0.4363, 0.1014, 0.6178], ["O", 0.9585, 0.9074, 0.7982], ["O", 0.6849, 0.911, 0.4722], ["O", 0.7095, 0.4729, 0.7332], ["O", 0.5645, 0.7317, 0.5704], ["O", 0.7709, 0.6327, 0.3008], ["O", 0.1891, 0.2081, 0.8636], ["O", 0.649, 0.7128, 0.4132], ["Al", 0.6784, 0.8963, 0.3999], ["O", 0.2997, 0.4453, 0.7977], ["Sc", 0.0741, 0.4835, 0.6267], ["Sc", 0.6777, 0.0791, 0.7187], ["O", 0.4643, 0.6704, 0.6623], ["O", 0.9194, 0.4116, 0.558], ["Al", 0.2839, 0.6026, 0.5079], ["O", 0.0927, 0.5106, 0.8545], ["Al", 0.597, 0.0737, 0.3405], ["Al", 0.0867, 0.8722, 0.8308], ["Sc", 0.5796, 0.6606, 0.8753], ["Al", 0.7959, 0.9086, 0.7856], ["N", 0.4854, 0.4363, 0.8836], ["N", 0.2403, 0.6908, 0.3462], ["Al", 0.3401, 0.396, 0.4474], ["Sc", 0.3325, 0.5381, 0.7216], ["O", 0.2749, 0.7558, 0.5313], ["O", 0.9752, 0.8267, 0.3684], ["O", 0.196, 0.1906, 0.6036], ["Al", 0.951, 0.532, 0.8396], ["Sc", 0.6945, 0.0934, 0.486], ["O", 0.4513, 0.2207, 0.2618], ["Al", 0.5576, 0.393, 0.5332], ["O", 0.0297, 0.0411, 0.4277], ["Al", 0.2561, 0.5657, 0.8289], ["O", 0.1665, 0.6936, 0.6449], ["O", 0.7414, 0.255, 0.3271], ["Sc", 0.5179, 0.3128, 0.719], ["O", 0.9114, 0.2418, 0.4614], ["O", 0.7716, 0.4162, 0.8486], ["O", 0.5224, 0.9825, 0.7697], ["O", 0.7803, 0.9171, 0.3403], ["O", 0.4053, 0.5392, 0.4926], ["O", 0.2373, 0.9642, 0.5836], ["Al", 0.2523, 0.8143, 0.5944], ["Al", 0.3279, 0.1165, 0.3097], ["O", 0.9234, 0.9553, 0.6303], ["Al", 0.0523, 0.8903, 0.4321], ["Al", 0.8934, 0.6609, 0.5189], ["Sc", 0.9857, 0.7759, 0.2932], ["O", 0.1882, 0.2799, 0.4833], ["Al", 0.7372, 0.4723, 0.4474], ["O", 0.6601, 0.805, 0.2131], ["Sc", 0.3861, 0.0446, 0.8082], ["O", 0.6961, 0.9372, 0.6513], ["O", 0.983, 0.5864, 0.2794], ["Al", 0.7813, 0.8283, 0.67], ["Sc", 0.6229, 0.8309, 0.2852], ["O", 0.0054, 0.2214, 0.3577], ["O", 0.4056, 0.4053, 0.6869], ["O", 0.8729, 0.4766, 0.6533], ["O", 0.5764, 0.264, 0.5684], ["N", 0.1345, 0.4582, 0.6999], ["H", 0.4296, 0.2699, 0.2351], ["H", 0.6108, 0.06, 0.2442], ["H", 0.044, 0.0084, 0.2387], ["H", 0.7215, 0.779, 0.1971], ["H", 0.1338, 0.2382, 0.8834], ["H", 0.2066, 0.0791, 0.8782], ["H", 0.3843, 0.8929, 0.896], ["H", 0.4505, 0.3836, 0.9186]]}, "structure_after_r2scan": {"lattice_angstrom": [[10.97, 0.0, 0.0], [-5.485, 9.5, 0.0], [0.0, 0.0, 24.936]], "sites_fractional": [["W", 0.178, 0.6242, 0.0599], ["S", 0.8455, 0.2921, 0.997], ["S", 0.8445, 0.2911, 0.1231], ["W", 0.3445, 0.9583, 0.0606], ["S", 0.0113, 0.6242, 0.9969], ["S", 0.0119, 0.6245, 0.1232], ["W", 0.1766, 0.1232, 0.0614], ["S", 0.8445, 0.7914, 0.997], ["S", 0.8454, 0.7911, 0.1228], ["W", 0.3445, 0.4582, 0.0598], ["S", 0.0114, 0.1241, 0.9977], ["S", 0.0098, 0.1243, 0.1238], ["W", 0.512, 0.7924, 0.06], ["S", 0.1777, 0.4576, 0.9968], ["S", 0.1786, 0.4583, 0.1231], ["W", 0.5117, 0.2914, 0.0608], ["S", 0.1777, 0.9582, 0.9981], ["S", 0.1772, 0.9564, 0.124], ["W", 0.6784, 0.6244, 0.0603], ["S", 0.3425, 0.2883, 0.9988], ["S", 0.3445, 0.2923, 0.1236], ["W", 0.8439, 0.9579, 0.0604], ["S", 0.5132, 0.6262, 0.9968], ["S", 0.5111, 0.6248, 0.1226], ["W", 0.678, 0.1251, 0.0596], ["S", 0.3444, 0.7921, 0.9973], ["S", 0.3449, 0.7909, 0.1231], ["W", 0.8451, 0.4581, 0.0603], ["S", 0.5104, 0.1252, 0.9972], ["S", 0.5121, 0.1245, 0.1234], ["W", 0.0115, 0.7907, 0.0601], ["S", 0.6784, 0.4572, 0.9976], ["S", 0.6787, 0.4585, 0.1236], ["W", 0.0116, 0.2915, 0.0603], ["S", 0.6784, 0.9585, 0.9967], ["S", 0.6775, 0.9593, 0.1228], ["Al", 0.8692, 0.0954, 0.5924], ["O", 0.1102, 0.1619, 0.712], ["Al", 0.8381, 0.4398, 0.7204], ["Sc", 0.2603, 0.3593, 0.5545], ["O", 0.4792, 0.0372, 0.4784], ["O", 0.9655, 0.7006, 0.8474], ["Al", 0.3499, 0.336, 0.8339], ["O", 0.6855, 0.3067, 0.4529], ["Al", 0.62, 0.4198, 0.8389], ["O", 0.3538, 0.7302, 0.4406], ["O", 0.8355, 0.0676, 0.7514], ["Sc", 0.479, 0.1851, 0.4328], ["O", 0.963, 0.7296, 0.5796], ["Al", 0.8689, 0.2735, 0.3733], ["N", 0.2005, 0.8726, 0.4253], ["N", 0.4603, 0.2679, 0.7996], ["O", 0.2033, 0.9403, 0.3014], ["Sc", 0.1486, 0.7128, 0.7265], ["O", 0.9655, 0.5668, 0.7635], ["Sc", 0.9911, 0.2566, 0.7151], ["Al", 0.6596, 0.6443, 0.3501], ["O", 0.3088, 0.4727, 0.3831], ["O", 0.3292, 0.1282, 0.6814], ["Al", 0.8846, 0.6608, 0.6421], ["O", 0.9231, 0.2446, 0.6353], ["O", 0.5807, 0.0178, 0.2708], ["Al", 0.4829, 0.8364, 0.8181], ["N", 0.2048, 0.8978, 0.7732], ["Sc", 0.7535, 0.2892, 0.6041], ["Al", 0.2515, 0.2341, 0.6684], ["O", 0.5142, 0.6578, 0.3211], ["N", 0.9809, 0.7758, 0.6976], ["Sc", 0.1158, 0.6447, 0.4133], ["Al", 0.5461, 0.6098, 0.6138], ["O", 0.2168, 0.2047, 0.3262], ["O", 0.2174, 0.5091, 0.5676], ["Al", 0.524, 0.8333, 0.6218], ["O", 0.6824, 0.503, 0.38], ["O", 0.1615, 0.4485, 0.2854], ["Sc", 0.7967, 0.4767, 0.3155], ["N", 0.432, 0.0935, 0.3577], ["O", 0.4457, 0.3365, 0.4687], ["Al", 0.3345, 0.8706, 0.4698], ["O", 0.3297, 0.6977, 0.773], ["Al", 0.3915, 0.6844, 0.3678], ["O", 0.9696, 0.8479, 0.4924], ["N", 0.6996, 0.5713, 0.5033], ["O", 0.6561, 0.853, 0.8298], ["Sc", 0.6198, 0.7215, 0.4904], ["Sc", 0.9894, 0.0445, 0.3399], ["O", 0.9199, 0.5687, 0.4634], ["O", 0.6691, 0.5997, 0.8192], ["Sc", 0.0477, 0.9687, 0.5677], ["Al", 0.9506, 0.4231, 0.4888], ["Al", 0.102, 0.5584, 0.3052], ["O", 0.7136, 0.1041, 0.3925], ["O", 0.8215, 0.2814, 0.7344], ["Al", 0.1855, 0.3492, 0.3332], ["O", 0.7462, 0.7911, 0.7344], ["O", 0.4248, 0.9165, 0.6155], ["O", 0.7209, 0.6724, 0.6365], ["O", 0.4662, 0.4505, 0.5788], ["O", 0.6017, 0.198, 0.668], ["O", 0.1239, 0.5164, 0.4681], ["O", 0.7295, 0.1134, 0.5625], ["O", 0.4346, 0.9297, 0.8661], ["O", 0.2194, 0.9965, 0.8733], ["Al", 0.0138, 0.1708, 0.4687], ["O", 0.9651, 0.4706, 0.3656], ["O", 0.4118, 0.677, 0.866], ["O", 0.5189, 0.8775, 0.3593], ["Sc", 0.8352, 0.6765, 0.7684], ["Sc", 0.1007, 0.9706, 0.7267], ["Al", 0.2842, 0.8968, 0.3544], ["O", 0.9898, 0.9683, 0.2614], ["O", 0.9715, 0.1025, 0.5344], ["Sc", 0.4297, 0.108, 0.6165], ["O", 0.9623, 0.9149, 0.7993], ["O", 0.6874, 0.9299, 0.4683], ["O", 0.7028, 0.4771, 0.7308], ["O", 0.5726, 0.7546, 0.5681], ["O", 0.7687, 0.6478, 0.296], ["O", 0.1995, 0.218, 0.8701], ["O", 0.6492, 0.7313, 0.4093], ["Al", 0.6779, 0.9149, 0.3961], ["O", 0.3023, 0.4454, 0.798], ["Sc", 0.0715, 0.4892, 0.6244], ["Sc", 0.6716, 0.0813, 0.7195], ["O", 0.4587, 0.6694, 0.6577], ["O", 0.9123, 0.421, 0.5551], ["Al", 0.2803, 0.6132, 0.5049], ["O", 0.0944, 0.5156, 0.8512], ["Al", 0.5947, 0.0928, 0.3373], ["Al", 0.0852, 0.8715, 0.8317], ["Sc", 0.5813, 0.6601, 0.874], ["Al", 0.8012, 0.9183, 0.7856], ["N", 0.4934, 0.4388, 0.8861], ["N", 0.2385, 0.706, 0.3432], ["Al", 0.3435, 0.4163, 0.4443], ["Sc", 0.3347, 0.5393, 0.7202], ["O", 0.2698, 0.7643, 0.5289], ["O", 0.9691, 0.8389, 0.3649], ["O", 0.1969, 0.1975, 0.6015], ["Al", 0.9503, 0.5338, 0.8373], ["Sc", 0.6917, 0.1095, 0.4833], ["O", 0.4435, 0.2275, 0.2566], ["Al", 0.5566, 0.405, 0.5314], ["O", 0.0261, 0.0547, 0.4234], ["Al", 0.2594, 0.5672, 0.8282], ["O", 0.1642, 0.6988, 0.6426], ["O", 0.7397, 0.2726, 0.3236], ["Sc", 0.5112, 0.3109, 0.7195], ["O", 0.9088, 0.2579, 0.4573], ["O", 0.7729, 0.4145, 0.8478], ["O", 0.5212, 0.986, 0.7728], ["O", 0.7767, 0.9354, 0.3352], ["O", 0.408, 0.5579, 0.49], ["O", 0.2325, 0.9724, 0.5798], ["Al", 0.2446, 0.821, 0.5921], ["Al", 0.3212, 0.1286, 0.3058], ["O", 0.9055, 0.9642, 0.6221], ["Al", 0.0468, 0.9029, 0.4284], ["Al", 0.8913, 0.6741, 0.5163], ["Sc", 0.9868, 0.7928, 0.2886], ["O", 0.19, 0.2987, 0.4783], ["Al", 0.7327, 0.4853, 0.4443], ["O", 0.6897, 0.811, 0.2188], ["Sc", 0.3863, 0.0435, 0.812], ["O", 0.6775, 0.9411, 0.6586], ["O", 0.9818, 0.6019, 0.2761], ["Al", 0.7747, 0.8454, 0.668], ["Sc", 0.6127, 0.8472, 0.2829], ["O", 0.0036, 0.2369, 0.3552], ["O", 0.3946, 0.3964, 0.6899], ["O", 0.8707, 0.4876, 0.6507], ["O", 0.5727, 0.2736, 0.5665], ["N", 0.1357, 0.4655, 0.6986], ["H", 0.4164, 0.2688, 0.2283], ["H", 0.5977, 0.0805, 0.2412], ["H", 0.9139, 0.9519, 0.2372], ["H", 0.6887, 0.7228, 0.2207], ["H", 0.1122, 0.2172, 0.8662], ["H", 0.2046, 0.077, 0.8811], ["H", 0.3822, 0.8828, 0.8978], ["H", 0.4531, 0.3865, 0.921]]}, "definitions": "The barrier for holes is the channel's valence edge less the insulator's, and that for electrons is the insulator's conduction edge less the channel's. By our own rule, the glass's valence edge passes over one filled level for every 20 anions, which in oxides usually puts it 0.2 to 0.7 eV under the highest, and with nitrogen can put it further. Its conduction edge passes over up to as many empty levels that are spread over fewer than ten atoms.", "run_times": ["r²SCAN and HSE06 on the channel in our DFT code, 2 runs (3 to 12 atoms): 22 to 28 s each on 16 vCPUs (AMD EPYC, Intel Xeon).", "melt, quench and vibrations of the glass with PET-MAD, 6 runs (119 atoms): 2,508 to 2,598 s each on 4 vCPUs (AMD EPYC).", "r²SCAN relaxation of the glass in our DFT code, 6 runs (119 atoms): 114 to 399 s each on 16 vCPUs (AMD EPYC).", "levels of the glass in our DFT code, once with HSE06 and twice with dielectric-dependent PBE0, 6 runs (119 atoms): 229 to 362 s each on 16 vCPUs (AMD EPYC).", "melt and quench of the film with PET-MAD, 16 runs (145 atoms): 1,000 to 2,717 s each on 4 vCPUs (AMD EPYC, Intel Xeon).", "relaxation of the sheet on the film with PET-MAD and D3, 16 runs (181 atoms): 473 to 828 s each on 4 vCPUs (AMD EPYC).", "r²SCAN+rVV10 relaxation of the stack in our DFT code, 16 runs (181 atoms): 80 to 136 s each on 16 vCPUs (AMD EPYC, Intel Xeon)."]}